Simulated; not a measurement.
{"formula": "Ba7I2Br12", "space_group": "P-6", "property": "orbital make-up of the electronic states", "method": {"name": "r²SCAN+rVV10, with Löwdin's projections of the states", "program": "our DFT code", "known_error": "In our tests on 61 crystals, our DFT code and VASP agreed within 0.05 eV on a centre and 1 point on a share nine times in ten, but another choice of orbitals often changes a share by 10 to 60% of itself, and typically moves a centre by 0.1 eV, or by 0.3 for an early metal's d and 0.7 for a metal's p."}, "notes": ["Our DFT code projects the states on free atoms' orbitals, made orthogonal by Löwdin's method, and our own script averages over energy, so counts and shares are approximate.", "A shell's centre is the mean energy of the middle 80% of its filled states, over all its element's atoms, and its marks are the means around their 10% and 90% points. Its count includes its share of the bonds, so a formally empty shell has one too.", "Energies are from the valence-band top, and states are counted down to −17 eV. A shell may have gaps between its marks, so its centre is a mean and needn't be a level. Weight in a distant band can pull a mark far out, and the centre too.", "The shares of the highest filled and the lowest empty state are means over any states that are degenerate with them. Those within 0.3 eV can differ, since a flatter band nearby can outweigh that state.", "The rest of the states lies in shells that aren't named, such as most elements' outer s, or in no orbital, as between the atoms. Most metals' empty p shells aren't projected on, so their neighbours' counts and shares take in part of that weight.", "The empty d shell of Ba is projected on for the shares, and not for the counts.", "The d shell of Ba is wide enough to take in part of the neighbours' states, so its weight in the filled states can be too high.", "These states are calculated without spin–orbit coupling, which would split Ba 5p, Br 4p and I 5p.", "The remaining notes are on the crystal's structure and ground state.", "The gap of a halide in r²SCAN+rVV10 is typically 25 to 35% too narrow, by our tests.", "With spin–orbit coupling a gap in r²SCAN+rVV10 is usually too narrow, so it needn't be nearer the real one than the gap without."], "structure": {"cell": {"a": 13.144, "c": 4.948}, "sites": [["Ba", "1a", 0, 0, 0], ["Ba", "3j", 0.4145, 0.1223, 0], ["Ba", "3k", 0.125, 0.7111, 0.5], ["I", "1c", "1/3", "2/3", 0], ["I", "1f", "2/3", "1/3", 0.5], ["Br", "3j", 0.1174, 0.2778, 0], ["Br", "3j", 0.4341, 0.3741, 0], ["Br", "3k", 0.0504, 0.4379, 0.5], ["Br", "3k", 0.2214, 0.1263, 0.5]], "relaxed_in": "r²SCAN+rVV10", "starting_structure": "a calculated one from the Alexandria database"}, "values": {"filled_shells": {"Ba 5p": {"electrons_per_atom": 6.0, "centre_eV": -11.39, "lower_mark_eV": -11.8, "upper_mark_eV": -11.0}, "I 5p": {"electrons_per_atom": 5.7, "centre_eV": -0.48, "lower_mark_eV": -1.5, "upper_mark_eV": -0.1}, "Br 4p": {"electrons_per_atom": 5.8, "centre_eV": -1.32, "lower_mark_eV": -2.3, "upper_mark_eV": -0.4}}, "shares_within_0.3_eV_of_the_valence_band_top_percent": {"Br 4p": 53, "I 5p": 43, "Ba 5d": 3, "the rest": 1}, "shares_within_0.3_eV_of_the_conduction_band_bottom_percent": {"Ba 5d": 82, "Br 4p": 2, "the rest": 16}, "shares_of_the_highest_filled_state_percent": {"Br 4p": 51, "I 5p": 48, "the rest": 1}, "shares_of_the_lowest_empty_state_percent": {"Ba 5d": 81, "Br 4p": 1, "the rest": 18}}, "ground_state": {"method": "r²SCAN+rVV10", "program": "our DFT code", "energy_above_hull_meV_per_atom": 22, "magnetic_order": "none"}, "notes_on_the_results": {"notes": ["The highest energy at which Ba 5p holds most of the states is −10.89 eV, and the next band begins 0.25 eV above that."]}, "run_times": {"this_property": ["Our DFT code, r²SCAN+rVV10 single point with density of states, 2 runs (21 atoms, 45 k-points, 275-point k-mesh for the density of states): 44 to 89 s each on 16 vCPUs.", "Of these, the runs added for the analysis of the shells (methods run: r²SCAN+rVV10) used 12 vCPU-minutes.", "Of these, the runs added for the analysis of the band edges (methods run: r²SCAN+rVV10) used 24 vCPU-minutes.", "A calculation may also rest on runs that weren't added for it."]}}